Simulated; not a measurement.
{"formula": "SrNi2Sb2", "space_group": "I4/mmm", "property": "optical response and colour of a metal", "method": {"name": "r²SCAN", "program": "dft", "known_error": "In our tests on 21 metals, its reflectance near 633 nm missed the measured one by 4 percentage points in the median, but by 19 to 28 in copper, TiN and AuAl₂, and in an earlier test by 38 in VN."}, "notes": ["The spectrum is that of independent particles, without local fields or spin–orbit coupling. The free electrons' damping isn't calculated, but taken as 0.1 eV. The transitions between bands are smeared by 0.1 eV, and their lifetimes, which would smooth peaks and dips, are left out.", "A reflectance is a flat surface's at normal incidence, and the colour is that of its mirror reflection in daylight. They and ε are means over polarisations. The film is free-standing and has that mean ε, and the sunlight is AM1.5G. The sphere is far smaller than the wavelength, and a value for a range is a mean over photon energy.", "The lowest plasmon is taken as the first energy at which ε₁ rises through zero with an ε₂ under 2, or under 5 if that zero is sharp. The strongest peak of energy loss can lie far higher."], "caution": "The crystal's structure or ground state is in some doubt; see the notes after the results.", "values": {"unscreened_plasma_energy_of_free_electrons_eV": 4.65, "least_unscreened_plasma_energy_over_polarisations_eV": 4.36, "polarisation_of_plasmon_and_onset": "along c", "lowest_plasmon_eV": 2.42, "interband_onset_eV": null, "width_of_clear_window_above_plasmon_eV": 0.0, "reflectance_percent": {"450 nm": 35, "550 nm": 48, "633 nm": 54, "650 nm": 54}, "permittivity_at_633_nm": {"ε1": -2.5, "ε2": 14}, "interband_ε2": {"0.5 eV": 26, "0.75 eV": 14, "1 eV": 9.7, "1.25 eV": 17, "1.5 eV": 15, "2 eV": 13, "3 eV": 8.7, "5 eV": 6.5}, "plasmonic_quality_−ε1/ε2_at_633_nm": 0.18, "colour_CIELAB": {"L*": 74, "a*": 5, "b*": 14, "C*": 15}, "sunlight_absorbed_by_an_opaque_piece_percent": 48, "daylight_through_a_10_nm_film_percent": 41, "width_of_hyperbolic_range_eV": 0.0, "absorption_of_a_small_sphere_in_water_um2_per_um3": {"400 to 700 nm": 23, "700 to 1350 nm": 8.3}, "mean_interband_ε2_from_800_to_2500_nm": 15}, "structure": {"cell": {"a": 4.434, "c": 10.82}, "sites": [["Sr", "2a", 0, 0, 0], ["Ni", "4d", 0, 0.5, 0.25], ["Sb", "4e", 0, 0, 0.359]], "relaxed_in": "r²SCAN", "starting_structure": "a calculated one from the Materials Project"}, "ground_state": {"method": "r²SCAN", "program": "dft", "energy_above_hull_meV_per_atom": 7, "magnetic_order": "none"}, "notes_on_the_results": {"notes": ["The free electrons' plasma energy is 4.65 eV (4.4 across c and 5.2 along c). The plasmon is given for light polarised along c, where the crystal conducts best. With the transitions between bands, the lowest plasmon lies at 2.42 eV, where that polarisation's ε₁ rises through zero and ε₂, with the free electrons' part, is 3.8. With such a loss a zero counts only if its width is under a fifth of its energy, and this one's is 0.40 eV. By axis, the lowest plasmons are: none under 8 eV (a zero at 1.11 eV is too damped) across c and 2.42 eV along c.", "Up to 8 eV, the mean ε₂ of the transitions between bands has local peaks of 17 at 1.3 eV and 8.5 at 6.4 eV. For light polarised along c, the ε₂ of the transitions between bands is already over 1 at 0.3 eV, the lowest energy that is looked at, so no onset is given. It is over 1 at the plasmon, so no clear window, in which it would stay under 1, opens there.", "At 633 nm, by axis, ε is 0.15 + 15i across c and −7.8 + 9.8i along c. Depending on the polarisation, it reflects 49% across c and 63% along c, a contrast of 14 points.", "Between 0.5 and 5 eV, a small sphere of it in water absorbs with its most prominent peak at 2.31 eV, where its cross-section for each volume is 32 μm² per μm³ and ε is −2.3 + 4.0i for the polarisation that absorbs most. By 5 eV that cross-section has risen further, to 58. The sphere's plasmon needs ε₁ near −3.5 and a small ε₂.", "From 4.73 eV to 5.65 eV, ε₁ is negative for one polarisation and positive for another, and that is the widest of several such stretches. But to count as hyperbolic it has to be larger in size than ε₂ in both, and no such range is 0.05 eV wide. Within that stretch it comes nearest at 5.00 eV, where ε is 1.1 + 5.7i across c and −1.0 + 8.1i along c.", "The remaining notes are on the crystal's structure and ground state.", "Another structure of this formula, one built by analogy with a form of SrPd₂Sb₂, in space group P4/nmm, lies 6 meV per atom below the crystal."]}, "run_times": {"this_property": ["r²SCAN single point with independent-particle optics (5 atoms, 576 k-points, 46 empty bands): 12 min on 4 vCPUs (AMD EPYC)."]}}